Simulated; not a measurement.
{"film": "amorphous SnO₂", "guest": "Mg", "charge": "+2", "method": "Plane-wave PAW DFT in our DFT code, at Γ, in fixed periodic cells with one added atom of the guest. Many starts were proposed by a learned potential, and r²SCAN found every structure here, with a cutoff of 330 eV, coarse grids and a held total spin. Energies are single points at those structures, with a free spin and the program's search for lower electronic states, in r²SCAN, r²SCAN+rVV10 and PBEsol at 570 eV, and in HSE06 and DD-PBE0 at 510 eV. (The cutoffs are smooth, and the program's warnings quote their upper ends, 10% higher.) Another method may prefer another site, spin or path than r²SCAN's. DD-PBE0 is PBE0 with 1/ε∞ of exact exchange, here 0.23. A full shell with a wide gap was tested for a magnetic state only in r²SCAN. There is no spin–orbit coupling, and no thermal or zero-point term. A cell's highest filled and lowest empty Kohn–Sham levels are given where they lie at the guest, shifted for its images, which can put them outside the gap.", "cells": "The film is modelled by 6 periodic cells, with no surface, which were chosen from 8 for a low energy and a wide gap. First the learned potential PET-MAD-S 1.6 quenched them from the melt at a median rate of about 60 K/ps, with springs to keep hot anions from pairing. r²SCAN, in an earlier build of our DFT code, then aged each by keeping whichever of over 100 local disturbances lowered it, and r²SCAN+rVV10 relaxed it to zero stress. This record uses 2 of them.", "check_against_measurements": "This film and charge haven't been checked. In the method's main check, which it missed, singly charged ions' barriers in SiO₂ and As₂Se₃ were about a quarter too low. Six looser comparisons were from 56% too low to 31% too high, and four disputed or doubtful measurements were missed by factors of 2 to 9.", "known_errors": "Cells' barriers scatter by a median 21% of their mean. A missed chain leaves a barrier too high, and a missed site too low. Searched twice as hard from another seed, 11 barriers under 2.8 eV moved by a mean of 7% (37% at worst). Higher ones are usually too high: 11 moved by a mean of 12% (39% at worst), mostly downwards. The RPA, at r²SCAN's structures, differed from 113 full shells' barriers by a mean of 4%, and VASP's r²SCAN from 14 barriers by 1%. In cells four times as large, 9 barriers at charge +1 moved by a mean of 1.4%, and 3 other saddles weren't found again. Real films have rarer and deeper traps, and other defects, than a few small cells do.", "film_alone": {"atoms_in_a_cell": {"O": 70, "Sn": 35}, "density_g_per_cm3": 6.86, "r²SCAN_permittivity_at_Γ_as_a_median_of_three_cells": {"static": 14.66, "optical": 4.26}, "gap_at_Γ_eV": {"r²SCAN": 1.22, "r²SCAN+rVV10": 1.19, "PBEsol": 0.62, "HSE06": 2.26, "DD-PBE0": 2.8}}, "definitions": "A cell's barrier is the highest top on the lowest chain of hops found that takes the guest from its lowest site to a site at least 10 Å away, and counts from the lowest site. The search, in r²SCAN, pulled the guest from the low sites in many directions, ran elastic bands between some of them, converged the saddles that mattered, and relaxed to both sides of each. The other methods were run only at the first site and r²SCAN's one or two highest tops, so they can miss their own highest. It's that atom's own barrier, with no field and no other defect. The charge is the whole cell's, and the barrier has no correction for its images. The film's strain energy is that of its atoms as they stand, with the guest taken away, over the untouched film. Its lasting change compares the last site with the first, each emptied and relaxed. Two of the film's atoms count as bonded up to 0.33 Å over their covalent radii's sum, unless both are Si, Ge, B or P and they share two or more N, O or C neighbours. A bond is listed as broken or made only if their distance also changes by over 0.5 Å, and a metal's contacts with metals, Si or Ge aren't listed.", "this_charge's_mean_energy_over_the_stablest_at_mid-gap_eV": {"r²SCAN": 0.0, "HSE06": 0.0}, "mean_barrier_eV": {"r²SCAN": 2.89, "r²SCAN+rVV10": 2.91, "PBEsol": 2.82, "HSE06": 2.78, "DD-PBE0": 2.8}, "methods_spread_percent_of_r²SCAN's": 4, "methods_agree_on_the_cells'_order": true, "rates": {"about": "log₁₀ of the rate a second of such a move, from each method's mean barrier, with an assumed prefactor of 10¹³ a second, no field, and the film and the charge unchanged. An error of 0.2 eV is 1.5 powers of ten at 400 °C.", "100 °C": {"r²SCAN": -26.0, "r²SCAN+rVV10": -26.3, "PBEsol": -25.1, "HSE06": -24.5, "DD-PBE0": -24.8, "r²SCAN's_slowest_and_fastest_cells": [-27.4, -24.6]}, "400 °C": {"r²SCAN": -8.6, "r²SCAN+rVV10": -8.8, "PBEsol": -8.1, "HSE06": -7.8, "DD-PBE0": -8.0, "r²SCAN's_slowest_and_fastest_cells": [-9.4, -7.8]}}, "by_cell": {"cell 1": {"search": "15 paths that a learned potential proposed, 397 pulls and 20 bands met 156 sites and 56 converged saddles, in 15,220 force calls, of which the last 3,713 gained little or nothing. It had gone on from a lower site that was found after it first ended.", "barrier_eV": {"r²SCAN": 2.78, "r²SCAN+rVV10": 2.82, "PBEsol": 2.75, "HSE06": 2.48, "DD-PBE0": 2.53}, "r²SCAN": {"lowest_site": {"film's_bonds_changed": {"broken": {"Sn–O": 3}, "made": {"Sn–O": 2}}, "neighbours_Å": "O 1.94, O 1.98, O 2.02, O 2.03, O 2.08", "guest's_Bader_charge_e": 1.75, "cell's_moment_μB": 0, "film's_strain_energy_eV": 1.95, "atoms_within_3.6_Å_of_the_guest_xyz": "O -1.14 0.26 1.55; O 0.95 -1.72 0.21; O 1.09 1.49 0.84; O -1.30 -0.02 -1.56; O 1.30 0.49 -1.54; Sn -0.61 2.35 1.64; Sn 2.40 -1.29 -1.38; Sn -0.28 1.02 -2.88; O -1.99 2.45 0.13; Sn 2.61 1.82 -0.52; Sn -2.78 -0.80 1.60; O 2.50 -0.61 2.13; Sn 1.54 -2.32 2.19; O 3.54 0.02 -0.28; Sn 0.12 -3.51 -0.52"}, "highest_top": {"distance_from_the_lowest_site_Å": 7.6, "film's_bonds_changed_since_then": {"broken": {"Sn–O": 4}, "made": {"Sn–O": 5}}, "neighbours_Å": "O 1.85, O 1.94, O 1.97, O 2.00, O 2.50, Sn 2.58", "guest's_Bader_charge_e": 1.74, "cell's_moment_μB": 0, "film's_strain_energy_eV": 3.37, "atoms_within_3.6_Å_of_the_guest_xyz": "O 1.45 -0.17 -1.13; O -1.07 -1.09 -1.19; O -1.13 -0.01 1.61; O -0.77 1.81 -0.33; O 1.42 -1.18 1.69; Sn -0.34 1.95 1.66; Sn 0.75 -1.99 -1.72; O 1.82 2.03 0.73; Sn -2.43 -1.33 0.67; O -0.79 -2.85 0.70; Sn 2.55 1.45 -1.20; O 2.08 -2.64 -0.35; O 0.99 1.37 3.08"}, "hops": [{"top_eV": 1.65, "neighbours_at_the_top_Å": "O 1.89, O 1.96, O 1.97, O 2.07", "next_site_eV": 0.43, "neighbours_there_Å": "O 1.93, O 1.94, O 2.05, O 2.10, O 2.19", "guest_moves_Å": 2.9, "film's_largest_move_Å": 1.4, "lesser_sites_passed": 2}, {"top_eV": 2.34, "neighbours_at_the_top_Å": "O 1.85, O 1.86, O 2.14, O 2.21, O 2.25, Sn 2.63", "next_site_eV": 0.88, "neighbours_there_Å": "O 1.93, O 2.01, O 2.02, O 2.07, O 2.11", "guest_moves_Å": 3.4, "film's_largest_move_Å": 0.5, "lesser_sites_passed": 2}, {"top_eV": 1.45, "neighbours_at_the_top_Å": "O 1.97, O 2.01, O 2.05, O 2.20, O 2.21, O 2.58", "next_site_eV": 0.87, "neighbours_there_Å": "O 1.99, O 2.00, O 2.05, O 2.05, O 2.20, O 2.30", "guest_moves_Å": 1.5, "film's_largest_move_Å": 1.2}, {"top_eV": 1.99, "neighbours_at_the_top_Å": "O 1.83, O 1.92, O 2.04, O 2.19", "next_site_eV": 0.85, "neighbours_there_Å": "O 1.95, O 2.04, O 2.07, O 2.09, O 2.11, O 2.12", "guest_moves_Å": 2.7, "film's_largest_move_Å": 0.8}, {"top_eV": 2.73, "neighbours_at_the_top_Å": "O 1.97, O 2.00, O 2.02, O 2.04, O 2.47", "next_site_eV": 1.48, "neighbours_there_Å": "O 1.86, O 1.88, O 1.90, O 1.92", "guest_moves_Å": 3.7, "film's_largest_move_Å": 1.7, "lesser_sites_passed": 2}, {"top_eV": 2.78, "neighbours_at_the_top_Å": "O 1.85, O 1.94, O 1.97, O 2.00, O 2.50, Sn 2.58", "next_site_eV": 1.34, "neighbours_there_Å": "O 1.90, O 1.99, O 1.99, O 2.06, O 2.31", "guest_moves_Å": 6.7, "film's_largest_move_Å": 1.6, "lesser_sites_passed": 8}], "film's_bonds_changed_at_the_end": {"broken": {"Sn–O": 7}, "made": {"Sn–O": 6}}, "lasting_change_in_the_film_eV": -0.11}}, "cell 2": {"search": "6 paths that a learned potential proposed, 240 pulls and 14 bands met 91 sites and 27 converged saddles, in 8,763 force calls, of which the last 4,762 gained little or nothing.", "barrier_eV": {"r²SCAN+rVV10": 3.01, "PBEsol": 2.88, "HSE06": 3.09, "DD-PBE0": 3.06}, "r²SCAN": {"lowest_site": {"film's_bonds_changed": "none", "neighbours_Å": "O 1.96, O 1.98, O 1.99, O 2.24, O 2.38", "guest's_Bader_charge_e": 1.76, "cell's_moment_μB": 0, "film's_strain_energy_eV": 1.77, "atoms_within_3.6_Å_of_the_guest_xyz": "O 0.63 -0.92 -1.61; O -1.83 0.73 -0.13; O 1.07 0.32 1.64; O 0.37 -2.01 0.90; O -0.07 2.27 0.73; O 2.28 1.32 -0.94; O -1.62 -0.44 2.31; O -0.21 1.72 -2.30; Sn -0.32 1.26 2.70; Sn -1.51 2.64 -0.63; Sn 1.47 -2.59 -0.89; Sn 1.59 0.54 -2.66; Sn 2.11 -1.33 2.04; O 2.92 -1.41 0.19; Sn -1.46 -2.39 1.70; O -2.74 -2.02 0.17; Sn 1.99 2.85 0.37; Sn -3.49 -0.18 -0.63; O -2.54 -0.37 -2.47"}, "highest_top": {"distance_from_the_lowest_site_Å": 3.4, "film's_bonds_changed_since_then": {"broken": {"Sn–O": 9}, "made": {"Sn–O": 4}}, "neighbours_Å": "O 1.81, O 1.88, O 1.90, O 2.23", "guest's_Bader_charge_e": 1.74, "cell's_moment_μB": 0, "film's_strain_energy_eV": 3.02, "atoms_within_3.6_Å_of_the_guest_xyz": "O -0.72 1.12 1.23; O -0.81 -0.54 -1.61; O 1.47 -1.21 -0.05; O -1.44 -1.49 0.83; Sn 0.00 -2.34 -1.21; O 2.12 1.62 -0.35; Sn 1.12 2.00 1.60; O -0.87 2.37 -1.39; O 2.30 0.35 1.99; Sn -2.94 -0.24 1.33; Sn -1.19 0.98 -2.85; Sn -1.81 2.70 0.42; Sn 3.36 0.02 0.17; O 0.28 -3.47 0.41; O -3.32 1.31 0.12"}, "hops": [{"top_eV": 0.84, "neighbours_at_the_top_Å": "O 1.91, O 2.02, O 2.10, O 2.15, O 2.55", "next_site_eV": 0.43, "neighbours_there_Å": "O 1.94, O 1.99, O 2.00, O 2.13, O 2.13", "guest_moves_Å": 2.6, "film's_largest_move_Å": 0.8, "lesser_sites_passed": 1}, {"neighbours_at_the_top_Å": "O 1.81, O 1.88, O 1.90, O 2.23", "next_site_eV": 0.42, "neighbours_there_Å": "O 1.99, O 2.05, O 2.09, O 2.12, O 2.12, O 2.22", "guest_moves_Å": 3.4, "film's_largest_move_Å": 2.5, "lesser_sites_passed": 4}, {"neighbours_at_the_top_Å": "O 1.96, O 1.99, O 1.99, O 2.02, O 2.13, O 2.21", "next_site_eV": 1.63, "neighbours_there_Å": "O 1.96, O 2.03, O 2.09, O 2.10, O 2.16, O 2.39", "guest_moves_Å": 4.0, "film's_largest_move_Å": 2.7, "lesser_sites_passed": 5}, {"top_eV": 2.46, "neighbours_at_the_top_Å": "O 1.96, O 1.98, O 1.98, O 2.00, O 2.41, O 2.60", "next_site_eV": 2.01, "neighbours_there_Å": "O 1.98, O 2.00, O 2.01, O 2.01, O 2.03", "guest_moves_Å": 1.2, "film's_largest_move_Å": 0.9, "lesser_sites_passed": 1}, {"top_eV": 2.59, "top_is": "a site with next to no barrier beside it", "neighbours_at_the_top_Å": "O 1.93, O 1.99, O 2.00, O 2.03, O 2.04, Sn 2.70", "next_site_eV": 1.68, "neighbours_there_Å": "O 1.94, O 1.99, O 2.03, O 2.06, O 2.11, O 2.52", "guest_moves_Å": 2.8, "film's_largest_move_Å": 1.4, "lesser_sites_passed": 1}, {"top_eV": 2.75, "neighbours_at_the_top_Å": "O 1.92, O 1.97, O 1.98, O 2.19, O 2.23", "next_site_eV": 2.52, "neighbours_there_Å": "O 1.85, O 1.90, O 1.99, O 2.12, O 2.24, O 2.65", "guest_moves_Å": 3.2, "film's_largest_move_Å": 0.7}], "film's_bonds_changed_at_the_end": {"broken": {"Sn–O": 3}, "made": {"Sn–O": 2}}, "lasting_change_in_the_film_eV": 0.0}}}, "run_times": ["further relaxations at one charge, in r²SCAN at the searches' cutoff, in our DFT code, 2 runs (106 atoms): 810 to 1,008 s each on 8 vCPUs (AMD EPYC).", "a stretch of the search for hops, in r²SCAN at the searches' cutoff, in our DFT code, 5 runs (106 atoms): 672 to 7,340 s each on 16 vCPUs (AMD EPYC, AMD EPYC 9755, Intel Xeon).", "searches for saddles and their ends with a learned potential, and not DFT, 6 runs (106 atoms): 160 to 569 s each on one shared H100.", "saddles from proposed paths, in r²SCAN at the searches' cutoff, in our DFT code, 2 runs (106 atoms): 1,477 to 14,048 s each on 8 vCPUs (AMD EPYC, Intel Xeon).", "bands that could complete a lower chain, in r²SCAN at the searches' cutoff, in our DFT code, 3 runs (106 atoms): 32 to 39 s each on one H100.", "relaxations of the film with the guest taken out, in r²SCAN at the searches' cutoff, in our DFT code, 3 runs (105 atoms): 396 to 470 s each on 4 vCPUs (AMD EPYC 9755).", "single points in r²SCAN, with the search for lower states, in our DFT code, 7 runs (105 to 106 atoms): 43 to 987 s each on 8 vCPUs (AMD EPYC 9755, Intel Xeon).", "a stretch of the search for hops, in r²SCAN at the searches' cutoff, in our DFT code, 2 runs (106 atoms): 366 to 375 s each on one H100.", "saddles from proposed paths, in r²SCAN at the searches' cutoff, in our DFT code (106 atoms): 63 s on one H100.", "single points in r²SCAN, then r²SCAN+rVV10, then PBEsol, with the search for lower states, in our DFT code, 6 runs (106 atoms): 144 to 309 s each on 8 vCPUs (AMD EPYC 9755, Intel Xeon).", "single points in HSE06, then DD-PBE0, with the search for lower states, in our DFT code, 6 runs (106 atoms): 28 to 36 s each on one H100."]}